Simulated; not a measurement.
{"formula": "AgPdInO4", "space_group": "Imma", "property": "electric field gradients and quadrupole couplings", "method": {"name": "r²SCAN", "program": "dft", "known_error": "In our tests on 74 crystals, 83 quadrupole couplings of various elements lay typically 10% from the measured ones, and within 25% four times in five, though small ones can be far off."}, "notes": ["The gradients are for atoms at rest. Vzz is the tensor's principal value of largest size. A coupling is the size of eQVzz/h, for the isotope's tabulated quadrupole moment Q (Stone, IAEA, INDC(NDS)-0833, 2021). A site's number counts its element's sites in the structure's order.", "Spin–orbit coupling is left out, which can move the gradients at and beside In. In our tests it moved some heavy elements' by next to nothing, and Bi's in Bi₂Se₃ by over half.", "The remaining notes are on the crystal's structure and ground state.", "r²SCAN puts Cu's and Ag's filled d levels too high, so such a compound's gap is typically 0.8 to 1.5 eV too narrow, and can close."], "values": {"sites": {"Ag": {"Vzz_1e21_V_per_m2": 4.91, "asymmetry": 0.28}, "Pd": {"Vzz_1e21_V_per_m2": null}, "In": {"Vzz_1e21_V_per_m2": -12.6, "asymmetry": 0.78, "Vzz_axis": "at 43° to its shortest bond (to O)", "isotope": "115In", "quadrupole_coupling_size_MHz": 235, "highest_NQR_line_MHz": 37.2}, "O1": {"Vzz_1e21_V_per_m2": -10.4, "asymmetry": 0.19, "isotope": "17O", "quadrupole_coupling_size_MHz": 6.42, "highest_NQR_line_MHz": 1.91}, "O2": {"Vzz_1e21_V_per_m2": 9.51, "asymmetry": 0.39, "isotope": "17O", "quadrupole_coupling_size_MHz": 5.89, "highest_NQR_line_MHz": 1.72}}}, "structure": {"cell": {"a": 6.193, "b": 6.57, "c": 9.075}, "sites": [["Ag", "4e", 0, 0.25, 0.6389], ["Pd", "4c", 0.25, 0.25, 0.25], ["In", "4a", 0, 0, 0], ["O", "8h", 0, 0.0499, 0.242], ["O", "8i", 0.2257, 0.25, 0.027]], "relaxed_in": "r²SCAN", "starting_structure": "a calculated one from the Alexandria database"}, "ground_state": {"method": "r²SCAN", "program": "dft", "energy_above_hull_meV_per_atom": 74, "magnetic_order": "none"}, "notes_on_the_results": {"notes": ["In 10²¹ V/m², Vzz comes out as −5.46 (asymmetry 0.10) at Pd. That isn't given as a value, since it's what is left of large parts that cancel, on which our codes have disagreed.", "By Löwdin's projections, In's p orbital along the axis of Vzz holds 0.43 electrons, and the two across it 0.38 each on average. These counts move charge from anions to cations, so they compare only between sites with like neighbours, and to about 0.03 electron. In our tests an imbalance of under 0.2 electron followed the gradient poorly."]}, "run_times": {"this_property": ["r²SCAN single point with electric field gradients (14 atoms, 192 k-points): 21 s on 4 vCPUs (AMD EPYC).", "r²SCAN single point (14 atoms, 192 k-points): 17 s on 4 vCPUs (AMD EPYC).", "Together these used 2.5 vCPU-minutes."]}}